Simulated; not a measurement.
{"formula": "CaLaMgZn", "space_group": "P4mm", "property": "magnetic ground state among collinear orders", "method": {"name": "r²SCAN", "program": "dft", "known_error": "On metals with no moment on V to Ni or in an f shell in our tests, it told rightly whether a magnet has a net moment or is an antiferromagnet in 4 of 7, gave moments to 7 of 18 that have no magnetic order, and made weak magnets' moments several times too large. Its competing phases and elements may have used any of our builds. Put on one zero, their energies agreed within 0.13 meV per atom in nine of ten, but about one magnetic run in fifty ended in another state."}, "notes": ["The moments are spins alone, and a site's is that within a sphere whose radius is about 0.4 of its atom's shortest bond.", "The polarisation is averaged over about 0.1 eV."], "caution": "Some of these results are doubtful; see the notes after them.", "structure": {"cell": {"a": 3.708, "c": 8.287}, "sites": [["Ca", "1a", 0, 0, 0], ["La", "1a", 0, 0, 0.4396], ["Mg", "1b", 0.5, 0.5, 0.7277], ["Zn", "1b", 0.5, 0.5, 0.2125]], "relaxed_in": "r²SCAN", "starting_structure": "a calculated one from the Alexandria database"}, "values": {"magnetic_order": "ferromagnetic", "kind_of_order_is_decided_in_this_method": false, "net_moment_μB_per_formula_unit": 0.26, "magnetisation_T": 0.027, "site_moments_μB": {"La": 0.12}, "spin_polarisation_at_fermi_level_percent": 0, "list_of_orders": [{"order": "parallel spins", "energy_meV_per_magnetic_atom": 0}, {"order": "no moments", "energy_meV_per_magnetic_atom": 6.2}]}, "ground_state": {"method": "r²SCAN", "program": "dft", "energy_above_hull_meV_per_atom": 35}, "notes_on_the_results": {"notes": ["By their coarse meshes of k-points, the list's energies can be several meV off.", "The magnetic order is undecided, since a rougher run with opposed spins, which are slight within the atomic spheres, ended near or below parallel spins and wasn't followed up. The values are for the lowest of the other states. DFT often gives a metal weak moments that the real one lacks, so this one's may not be real.", "No state is clearly lower than this one, of those found from six collinear starts. The list's distances and energies, per La, are from rougher runs with fewer k-points, on the structure relaxed from parallel spins. With the two compared states relaxed and with the full k-points, the best other state lies 6.0 meV per La higher. One rougher run, whose opposed spins are slight within the atomic spheres, ended 0.6 meV per La above parallel spins, and isn't counted among the other states. So parallel spins may lead by less or not at all."]}}